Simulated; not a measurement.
{"step": "CoH(PF3)2* → CoH(PF3)* + PF3*", "face": "Co(0001)", "about": "Part of a network of reactions for the thermal atomic layer deposition of Co on itself. The slab was cut from the crystal at rev-vdW-DF2's lattice (a = 2.478, c = 4.003 Å), and is 6.0 Å thick, with its lowest 50% of atoms held. It's a magnet in rev-vdW-DF2, with up to 1.7 μB on an atom, and the learned potentials that proposed its structures take no spin. In rev-vdW-DF2's tests of this slab with Cl, CO and an adatom, a finer k-mesh than the energies' moved an energy of adsorption by up to 0.02 eV (1.2%), a wider cell (where the site was the same) by 0.01 eV (0.7%), and more held layers by 0.02 eV (0.9%), where the percentages are of those energies' mean size. r²SCAN+rVV10 makes the clean slab a stronger magnet than rev-vdW-DF2 does (1.80 μB an atom against 1.67), and can stand apart on it: counted from CH₄ and H₂, it puts a C atom 0.67 eV higher, against at most 0.13 on the pure metals without spin.", "method": "Plane-wave PAW DFT in our DFT code. rev-vdW-DF2 made the structures and vibrations, from starts that learned potentials proposed, and r²SCAN+rVV10, optB88-vdW and RPBE are single points on those structures. optB88-vdW is close kin to rev-vdW-DF2, so their agreement shows little, and RPBE has no dispersion, so it binds large fragments too weakly. A star marks what is adsorbed. Each fragment is alone in its cell on a clean face, where a film that grows is crowded and rough. Energies are electronic, with no zero-point energy unless they say so. The slab is Co64, with its lowest 32 atoms held, in a cell of 0.85 nm² by 22.5 Å, with a dipole correction. Its k-mesh is 2×2 shifted for structures and 3×3 shifted for energies, which are extrapolated from a Gaussian smearing of 0.2 eV. Each energy had a search for lower electronic states. rev-vdW-DF2's also tested for a magnet, and the other methods have spin only where it found one. Wavenumbers are with the slab held still, so by the reduced mass the stretch of a bond to one of its atoms is too low, by up to about half where that atom is much the lighter. Reactants and products are each at their lowest found, and apart, from runs that aren't among those timed here. Atoms count as bonded within 1.22 times the sum of their covalent radii plus 0.1 Å, and hollows of different stacking aren't told apart.", "search": "The learned potential PET-MAD began 18 scans and 40 guesses with the bonds half made, and refined the lowest, which it also tried at 24 other places. Another learned potential climbed from 32 copies of the lowest tops. DFT tried 3 of the lowest paths, and a lower one may exist. Moves between sites and conformers are taken to be faster than the step. One calculator jumped between all these structures, which is the likely cause of any warning on its trajectory's energy.", "known_errors": ["Against 15 barriers of small molecules on Ru, Rh, Ir and NiAl, derived from measurements (three are those of functionals that match molecular beams, one of them RPBE), the mean absolute error was 0.41 eV (46% of the mean size) in rev-vdW-DF2, 0.50 (55%) in r²SCAN+rVV10, 0.35 (39%) in optB88-vdW and 0.16 (18%) in RPBE. On average rev-vdW-DF2 put the 7 from the gas 0.56 eV (77%) too low, the 5 splittings on the surface 0.29 eV (31%) too low and the 3 recombinations 0.28 eV (22%) too high. In rev-vdW-DF2, 29 differences between them of over 0.2 eV (0.87 on average) were 58% off, and 86% had the right sign. So rev-vdW-DF2 missed our pass mark (0.2 eV and 25%, with differences under 50% off and 85% right in sign). RPBE met it. Trends between faces are barely tested. No measured case had a halogen, a precursor or a large ligand, or was on Mo or a silicide.", "In all 26 whole reactions that were checked against tabulated enthalpies (of metal halides, carbonyls and RuO₄), all four methods put the way from the gaseous precursor to the film too far uphill, by a mean 1.6 to 1.9 eV a molecule (47% to 57% of the mean size). Their spread doesn't show this error, and how it's shared among the steps is unknown.", "A random 162 steps were searched again on PET-MAD alone, about three times as hard and from another seed. In rev-vdW-DF2 its top was over 0.1 eV lower (about 14% of a typical barrier) in 24, and that much higher in 11. Only 10 of the lower ones were converged saddles that lead to the products, and those were at most 0.5 eV lower.", "As a test of the program alone, VASP made r²SCAN+rVV10 single points on the same structures for 1099 steps of smaller fragments without spin. Its barriers differed from our DFT code's by a mean 0.004 eV (0.6% of their mean size), and by at most 0.03."], "outcome": "The top is a saddle that was converged on DFT's forces, with a negative curvature along its mode. DFT relaxations from its two sides gave the structures before and after it. Those could stop at 0.05 eV/Å, so either may be a shelf and no true minimum. The saddle's mode hardly changes the reacting Co–F distance, so it's mainly another motion, such as a turn, a slide or an approach to the slab.", "top_above_the_reactants_eV": {"r²SCAN+rVV10": 0.28, "optB88-vdW": 0.43, "RPBE": 0.59}, "reaction_energy_eV": {"rev-vdW-DF2": -0.33, "r²SCAN+rVV10": -0.54, "optB88-vdW": -0.26, "RPBE": -0.1, "range": "0.44 eV, 143% of their mean size (0.28 eV without RPBE)", "signs": "agree"}, "rates": {"about": "By transition-state theory, at kT/h over the highest in free energy of the top and the two sides, with no tunnelling, diffusion or count of equivalent paths. Where two fragments meet, a constant is per site, and is to be multiplied by both coverages. The adsorbate's atoms vibrate harmonically on a rigid slab, with imaginary modes and those under 50 cm⁻¹ raised to that, which understates the entropy of what is loosely bound.", "°C": [200, 300, 400], "forward": {"rev-vdW-DF2_zero_point_change_to_the_top_eV": -0.07, "rev-vdW-DF2_prefactor_over_the_top_at_300_°C_per_s": "6.5e+12", "log10_rate_constant_per_s": {"rev-vdW-DF2": [9.1, 9.8, 10.3], "r²SCAN+rVV10": [10.5, 11.0, 11.3], "optB88-vdW": [8.9, 9.6, 10.2], "RPBE": [7.2, 8.2, 9.0], "range": [3.3, 2.8, 2.3], "range_without_RPBE": [1.6, 1.4, 1.1]}}, "backward": {"rev-vdW-DF2_zero_point_change_to_the_top_eV": -0.04, "rev-vdW-DF2_prefactor_over_the_top_at_300_°C_per_s": "7.9e+12", "log10_rate_constant_per_s": {"rev-vdW-DF2": [5.5, 6.8, 7.7], "r²SCAN+rVV10": [4.6, 6.1, 7.1], "optB88-vdW": [5.9, 7.2, 8.1], "RPBE": [5.9, 7.2, 8.1], "range": [1.3, 1.1, 1.0], "range_without_RPBE": [1.3, 1.1, 1.0]}}}, "in_rev-vdW-DF2": {"apart": {"CoH(PF3)2*": "Co to 3 Co; H to 2 Co", "CoH(PF3)*": "Co to 3 Co; P to 1 Co; H to 2 Co", "PF3*": "P to 1 Co"}, "along_the_path": {"before": {"eV_against_the_top_on_the_structures_mesh": -0.03, "parting_Co1–F4_Å": 2.07, "bonded": "Co to 3 Co; P to 2 Co; H to 2 Co"}, "top": {"eV_against_the_top_on_the_structures_mesh": 0.0, "parting_Co1–F4_Å": 2.15, "bonded": "Co to 3 Co; P to 2 Co; H to 2 Co"}, "after": {"eV_against_the_top_on_the_structures_mesh": -0.38, "parting_Co1–F4_Å": 3.73, "bonded": "Co to 3 Co; P to 1 Co; H to 2 Co"}}, "at_the_top": {"bonds_to_the_slab_Å": {"Co1–Co(s)": [2.24, 2.32, 2.53], "P3–Co(s)": [2.18, 2.31], "H10–Co(s)": [1.72, 1.8]}, "own_bonds_Å": {"F2–P3": 1.6, "Co1–F4": 2.15, "P3–F4": 1.71, "P3–F5": 1.6, "Co1–P7": 2.13, "F6–P7": 1.58, "P7–F8": 1.58, "P7–F9": 1.58}, "bader_charge_e": -0.4, "bader_charges_e": {"Co1": 0.33, "F2": -0.79, "P3": 2.0, "F4": -0.77, "F5": -0.8, "F6": -0.81, "P7": 2.32, "F8": -0.8, "F9": -0.79}, "work_function_eV": {"clean": 5.21, "with_it": 5.49}, "d_band_centre_of_the_bonded_atoms_when_clean_eV": -1.39, "moment_of_the_cell_μB": {"clean": 106.89, "with_it": 106.79}, "largest_move_of_a_slab_atom_Å": 0.1, "wavenumbers_cm-1": "20i 24 28 37 45 53 91 92 127 147 169 170 192 203 251 300 312 335 337 355 465 474 513 718 733 754 801 817 823 1117", "structure_Å": "Co1 0.00 0.00 1.81; F2 2.28 -3.48 2.91; P3 2.24 -2.19 1.95; F4 0.95 -1.60 2.90; F5 3.33 -1.35 2.76; F6 -0.75 2.88 3.08; P7 0.19 1.62 3.19; F8 1.57 2.38 3.29; F9 -0.01 1.34 4.74; H10 -1.78 -0.23 1.21; Co(s) -0.93 -1.05 -0.03; Co(s) 1.59 -0.97 0.10; Co(s) 0.40 1.26 0.00; Co(s) 2.83 -3.10 0.05; Co(s) -2.07 1.16 0.09"}}, "notes_on_the_results": {"doubts": ["CoH(PF3)* has a ligand that touches its Co only by another atom than the usual P, which is 3.32 Å away."]}, "run_times": ["a search for a fragment's poses with the learned potential PET-MAD (74 atoms): 959 s on 16 vCPUs (AMD EPYC).", "a search for a step's saddles with the learned potential PET-MAD (74 atoms): 1,785 s on 16 vCPUs (Intel Xeon).", "rev-vdW-DF2 search for a saddle and its ends in our DFT code, with the learned potential PET-MAD choosing the steps (74 atoms): 1,822 s on 16 vCPUs (AMD EPYC).", "rev-vdW-DF2 relaxation of a slab in our DFT code (64 atoms): 82 s on 16 vCPUs (Intel Xeon).", "rev-vdW-DF2 single point on a slab in our DFT code, with a search for lower electronic states, 3 runs (64 to 74 atoms): 138 to 494 s each on 16 vCPUs (Intel Xeon).", "r²SCAN+rVV10 single point on a slab in our DFT code, with a search for lower electronic states, 2 runs (64 to 74 atoms): 241 to 579 s each on 16 vCPUs (AMD EPYC, Intel Xeon).", "optB88-vdW single point on a slab in our DFT code, with a search for lower electronic states, 2 runs (64 to 74 atoms): 200 to 277 s each on 16 vCPUs (AMD EPYC, Intel Xeon).", "RPBE single point on a slab in our DFT code, with a search for lower electronic states, 2 runs (64 to 74 atoms): 124 to 587 s each on 16 vCPUs (AMD EPYC, Intel Xeon).", "searches for saddles and their ends with a learned potential, and not DFT (74 atoms): 21 s on one shared H100.", "rev-vdW-DF2 force constants of an adsorbate by finite differences in our DFT code, 2 runs (74 atoms): 807 to 1,104 s each on 16 vCPUs (AMD EPYC, Intel Xeon)."]}